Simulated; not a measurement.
{"material": "amorphous SiO₂/largely crystalline HfO₂ with an oxide layer of 50% Mg and 50% W", "family": "dipole layers between amorphous silica and largely crystalline hafnia", "design": {"dopant": "Mg", "codopant": "W", "share": 50}, "added_cations_1e14_per_cm2": {"Mg": 3.63, "W": 3.63}, "method": "Learned potentials made this structure. NEP89 quenched the two films, and PET-MAD relaxed them, and then, with every mass set to 25 u, melted the middle of the stack at 5000 K, held it at 3200 K for 4.5 ps, cooled it to 1400 K in 9 ps and then to 100 K, and relaxed it. r²SCAN at 500 eV (PAW, Γ point, dipole correction) then relaxed it for up to 12 steps, towards 0.12 eV/Å. Atoms tagged 0 stayed where the potentials put them, and those tagged 2 moved as one body. The undoped stacks' and crystalline oxides' values were calculated beforehand in the DFT code, with the same PAW files. A threshold shift is the vacuum step of a blank, which is the same stack with a layer of HfO₂, less this stack's.", "check_against_measurements": "This method missed its check: for six elements, differences between mean shifts were 0.32 V off, where 0.25 was allowed and predicting no change gives 0.44. That supports a large change's direction, and not its size. The other quantities are unchecked. No measured shift was compared for W.", "limits": "There is no silicon channel, gate metal or fixed charge, and the layer was put at the interface by hand. The potentials have no explicit long-range electrostatics. PET-MAD's energies favour large dipoles more than r²SCAN's do, so it probably exaggerates differences between layers. The slab's free faces can set its gap. The melt's height is fixed by an assumed volume for each oxide, which the added thickness mostly repeats.", "note": "This is one small glass. Its step scatters from glass to glass by 0.6 to 1.2 V, depending on the layer, so only the mean of many is a prediction. A state's shares are as the DFT code divides it among the atoms, and another division would give other shares.", "zero_of_the_shifts": "The blank only adds HfO₂ to HfO₂, which should shift nothing, yet its vacuum step lies 0.26 ± 0.05 V from that of the stack with no layer, for an unknown cause. So the zero of these shifts is unsure by about that much, and those from the blank were mostly more negative than the measured ones. This layer's mean shift is negative from the blank and positive from the stack with no layer, so the calculation doesn't show which way it moves a threshold.", "threshold_shift_of_all_cells_V": {"mean": -0.218, "standard_error": 0.084, "cells": 128, "mean_from_the_stack_with_no_layer": 0.047}, "r2SCAN": {"vacuum_step_hafnia_less_silica_eV": -0.343, "slab_gap_eV": 2.913, "highest_filled_state_shares": {"Si": 0.0, "O": 0.94, "Hf": 0.06, "Mg": 0.0, "W": 0.0}, "lowest_empty_state_shares": {"Si": 0.01, "O": 0.39, "Hf": 0.05, "Mg": 0.0, "W": 0.54}, "threshold_shift_V": -1.441, "largest_force_left_eV_per_angstrom": 0.107, "dopants": {"Mg": {"effective_coordination_number": 4.02, "oxygen_bond_angstrom": 2.037, "share_of_its_oxygens_on_Si": 0.53, "share_of_its_oxygens_on_Hf": 0.33}, "W": {"effective_coordination_number": 4.68, "oxygen_bond_angstrom": 1.863, "share_of_its_oxygens_on_Si": 0.29, "share_of_its_oxygens_on_Hf": 0.62}}, "Si_O_Si_bridges": 42, "oxygens_on_one_Si": 12, "O_O_bonds": 0}, "structure_from_the_learned_potentials": {"cell_angstrom": [10.5, 10.5, 30.0], "elements": "Si Si Si O O Si O Si O O O O O Si O Si O Si O O O Si O O Si O O O O O Si Si Si O Si Si O Si O O O O Si O Si O O O O O Si Si O O O Si Si O O O Si O O Si O O O O O O O O O O Hf O Hf Hf Hf O O Hf O O O O O O Hf Hf O Hf Hf O O Hf Hf O O Hf Hf Hf O O O Hf O Hf O Hf Hf O O O O O Hf O O Hf O O O O O O O O O O Hf O O O O O Hf O O Hf O O O Hf O O Mg Mg O O O Mg O W O O O Mg O W O O W W O O O O", "tags": "011111111000010101011101111100100011001111100111110000000001000010010111211122221121122112212122121221212111221211121122111121211211222121222221111111111111111111111111", "positions_angstrom": [[6.223, 4.49, 6.842], [6.479, 4.282, 9.999], [8.714, 2.391, 10.887], [2.322, 9.795, 11.276], [7.067, 7.966, 11.364], [1.342, 5.799, 10.81], [10.49, 5.9, 11.804], [8.706, 7.412, 14.993], [9.289, 1.129, 18.872], [4.187, 0.811, 6.191], [7.568, 8.087, 6.293], [6.368, 3.982, 8.37], [7.666, 4.291, 6.094], [2.719, 9.939, 14.317], [9.73, 7.758, 7.774], [3.725, 10.371, 11.78], [4.166, 2.169, 8.386], [6.513, 9.377, 12.107], [9.373, 4.705, 8.028], [9.197, 1.706, 12.252], [3.435, 0.453, 13.263], [0.356, 9.491, 15.528], [4.89, 8.663, 6.646], [6.931, 8.58, 19.369], [3.279, 6.825, 14.216], [4.749, 6.835, 10.53], [7.186, 5.776, 10.134], [7.144, 9.654, 13.552], [3.679, 10.112, 8.485], [10.27, 10.38, 7.502], [7.526, 0.19, 9.541], [9.988, 9.17, 8.516], [6.169, 7.696, 7.102], [6.127, 0.39, 8.667], [6.285, 7.131, 10.144], [4.164, 5.592, 11.453], [9.416, 6.224, 5.745], [9.2, 7.764, 6.24], [9.883, 3.416, 10.452], [0.897, 5.155, 9.418], [9.35, 9.001, 15.013], [10.254, 8.87, 11.494], [1.171, 8.802, 10.737], [8.571, 9.499, 9.193], [10.389, 3.931, 9.041], [2.681, 5.011, 11.219], [8.488, 1.476, 9.554], [7.331, 3.25, 10.889], [1.837, 7.325, 10.785], [6.748, 1.485, 16.205], [9.216, 4.729, 6.398], [3.746, 9.859, 6.865], [6.428, 7.874, 8.726], [5.076, 3.48, 6.236], [2.205, 9.547, 6.324], [0.645, 10.102, 6.169], [0.906, 2.618, 6.499], [0.977, 9.071, 9.136], [0.717, 1.18, 5.697], [5.112, 4.383, 10.894], [3.995, 2.358, 6.765], [5.842, 6.102, 6.804], [2.51, 2.918, 6.373], [4.596, 0.791, 9.148], [4.303, 0.953, 10.72], [0.59, 2.769, 8.119], [10.373, 3.712, 5.822], [9.274, 1.297, 14.905], [10.183, 8.895, 5.474], [7.08, 0.012, 11.1], [1.689, 6.363, 14.162], [4.145, 6.136, 12.987], [9.751, 4.551, 22.704], [3.264, 8.455, 14.026], [4.725, 9.364, 18.817], [1.014, 5.958, 20.96], [1.002, 0.416, 22.997], [6.251, 8.325, 24.094], [2.747, 3.078, 24.097], [6.251, 9.799, 22.705], [4.494, 0.979, 20.865], [0.558, 6.81, 17.321], [6.25, 1.826, 22.512], [5.575, 2.961, 18.738], [4.554, 8.377, 20.586], [4.499, 1.782, 24.47], [1.001, 1.787, 24.47], [2.814, 5.08, 19.211], [8.119, 4.677, 18.948], [9.75, 3.08, 24.097], [2.752, 9.801, 22.711], [1.402, 3.921, 18.581], [6.248, 3.077, 24.096], [0.983, 4.052, 13.14], [1.001, 7.035, 24.47], [9.754, 8.329, 24.098], [9.887, 2.226, 20.472], [2.751, 1.829, 22.511], [0.47, 0.25, 16.584], [4.5, 0.415, 22.996], [4.498, 5.663, 22.99], [6.282, 1.852, 20.368], [6.254, 7.075, 22.508], [4.597, 5.741, 20.916], [7.996, 1.782, 24.468], [9.987, 7.063, 20.33], [9.4, 8.991, 19.859], [2.557, 1.232, 20.221], [8.002, 7.032, 24.463], [1.0, 5.668, 22.994], [6.062, 6.936, 20.349], [0.997, 4.229, 24.523], [4.919, 9.276, 11.948], [0.391, 2.545, 17.143], [7.848, 3.194, 20.385], [4.499, 4.223, 24.518], [9.01, 1.675, 16.823], [4.264, 7.289, 18.46], [9.757, 1.831, 22.513], [2.751, 8.327, 24.096], [1.738, 2.312, 15.029], [9.988, 3.971, 19.324], [0.837, 0.503, 20.889], [7.915, 0.561, 20.84], [7.999, 4.224, 24.519], [5.774, 4.525, 16.317], [9.753, 9.801, 22.71], [8.049, 6.076, 20.767], [6.536, 5.948, 18.538], [6.25, 4.548, 22.704], [2.888, 6.744, 20.17], [7.259, 7.521, 15.672], [4.502, 7.03, 24.463], [2.749, 7.078, 22.51], [9.761, 7.081, 22.511], [4.039, 6.519, 15.581], [7.999, 5.663, 22.992], [1.177, 8.318, 16.196], [2.748, 4.551, 22.708], [8.0, 0.413, 22.997], [4.503, 9.472, 24.521], [7.999, 9.473, 24.522], [1.003, 9.477, 24.527], [5.485, 6.824, 16.891], [1.326, 2.868, 20.391], [2.535, 2.213, 18.262], [10.311, 2.564, 13.832], [6.869, 9.659, 15.806], [8.912, 6.83, 13.478], [2.937, 0.018, 15.828], [3.024, 10.288, 18.869], [9.058, 7.365, 11.654], [1.202, 7.569, 19.124], [2.002, 1.528, 16.543], [7.975, 3.349, 17.427], [8.266, 10.08, 17.306], [4.098, 2.315, 16.414], [8.912, 0.107, 13.398], [9.82, 6.46, 15.67], [0.073, 5.431, 13.741], [1.078, 9.969, 14.128], [9.418, 6.344, 18.506], [5.721, 2.86, 16.914], [8.103, 10.013, 19.15], [9.414, 4.273, 14.416], [6.297, 0.401, 18.939], [1.358, 5.144, 16.983], [5.453, 8.89, 16.922]]}, "structure_after_r2SCAN": {"cell_angstrom": [10.5, 10.5, 30.0], "elements": "Si Si Si O O Si O Si O O O O O Si O Si O Si O O O Si O O Si O O O O O Si Si Si O Si Si O Si O O O O Si O Si O O O O O Si Si O O O Si Si O O O Si O O Si O O O O O O O O O O Hf O Hf Hf Hf O O Hf O O O O O O Hf Hf O Hf Hf O O Hf Hf O O Hf Hf Hf O O O Hf O Hf O Hf Hf O O O O O Hf O O Hf O O O O O O O O O O Hf O O O O O Hf O O Hf O O O Hf O O Mg Mg O O O Mg O W O O O Mg O W O O W W O O O O", "tags": "011111111000010101011101111100100011001111100111110000000001000010010111211122221121122112212122121221212111221211121122111121211211222121222221111111111111111111111111", "positions_angstrom": [[6.223, 4.49, 6.842], [6.554, 4.217, 9.989], [8.784, 2.322, 10.861], [2.366, 9.735, 11.251], [7.158, 7.895, 11.294], [1.43, 5.748, 10.738], [10.617, 5.753, 11.756], [8.828, 7.114, 14.883], [9.437, 0.631, 18.726], [4.187, 0.811, 6.191], [7.568, 8.087, 6.293], [6.368, 3.982, 8.37], [7.666, 4.291, 6.094], [2.918, 9.595, 14.276], [9.73, 7.758, 7.774], [3.795, 10.261, 11.74], [4.166, 2.169, 8.386], [6.58, 9.283, 12.041], [9.373, 4.705, 8.028], [9.322, 1.546, 12.145], [3.595, 0.193, 13.278], [0.535, 9.089, 15.418], [4.89, 8.663, 6.646], [7.072, 8.108, 19.293], [3.417, 6.522, 14.191], [4.82, 6.71, 10.51], [7.252, 5.715, 10.098], [7.229, 9.471, 13.485], [3.679, 10.112, 8.485], [10.27, 10.38, 7.502], [7.53, 0.191, 9.528], [9.988, 9.17, 8.516], [6.169, 7.696, 7.102], [6.127, 0.39, 8.667], [6.337, 7.062, 10.115], [4.249, 5.44, 11.404], [9.416, 6.224, 5.745], [9.2, 7.764, 6.24], [9.921, 3.395, 10.448], [0.924, 5.145, 9.349], [9.523, 8.659, 14.882], [10.278, 8.784, 11.493], [1.202, 8.756, 10.726], [8.571, 9.499, 9.193], [10.389, 3.931, 9.041], [2.756, 4.941, 11.103], [8.498, 1.473, 9.495], [7.414, 3.204, 10.894], [1.875, 7.283, 10.717], [6.927, 1.002, 16.054], [9.216, 4.729, 6.398], [3.746, 9.859, 6.865], [6.428, 7.874, 8.726], [5.076, 3.48, 6.236], [2.205, 9.547, 6.324], [0.645, 10.102, 6.169], [0.906, 2.618, 6.499], [0.977, 9.071, 9.136], [0.717, 1.18, 5.697], [5.179, 4.24, 10.844], [3.995, 2.358, 6.765], [5.842, 6.102, 6.804], [2.51, 2.918, 6.373], [4.596, 0.791, 9.148], [4.319, 0.917, 10.726], [0.59, 2.769, 8.119], [10.373, 3.712, 5.822], [9.497, 0.999, 14.756], [10.183, 8.895, 5.474], [7.122, -0.018, 11.09], [1.814, 6.152, 14.071], [4.283, 5.856, 12.956], [9.912, 3.948, 22.54], [3.547, 8.147, 13.993], [4.884, 8.923, 18.77], [1.165, 5.362, 20.778], [1.163, -0.187, 22.833], [6.412, 7.721, 23.93], [2.908, 2.474, 23.932], [6.412, 9.195, 22.54], [4.672, 0.364, 20.67], [0.695, 6.364, 17.21], [6.411, 1.222, 22.347], [5.775, 2.498, 18.598], [4.672, 7.859, 20.509], [4.66, 1.178, 24.305], [1.162, 1.183, 24.305], [3.029, 4.606, 19.027], [8.266, 4.163, 18.83], [9.911, 2.476, 23.932], [2.913, 9.198, 22.546], [1.551, 3.483, 18.522], [6.408, 2.473, 23.931], [1.178, 3.843, 13.12], [1.162, 6.431, 24.305], [9.915, 7.725, 23.934], [10.026, 1.708, 20.339], [2.912, 1.225, 22.346], [0.605, -0.142, 16.457], [4.661, -0.189, 22.831], [4.659, 5.059, 22.825], [6.445, 1.324, 20.213], [6.415, 6.471, 22.343], [4.764, 5.185, 20.762], [8.157, 1.178, 24.303], [10.139, 6.509, 20.193], [9.59, 8.442, 19.648], [2.702, 0.708, 20.084], [8.162, 6.428, 24.298], [1.161, 5.064, 22.829], [6.191, 6.419, 20.191], [1.158, 3.625, 24.358], [4.997, 9.164, 11.788], [0.554, 2.116, 17.065], [8.008, 2.649, 20.258], [4.66, 3.619, 24.353], [9.159, 1.194, 16.686], [4.51, 6.799, 18.418], [9.918, 1.227, 22.348], [2.912, 7.723, 23.932], [1.909, 1.947, 14.936], [10.121, 3.482, 19.238], [1.001, -0.051, 20.72], [8.089, 0.011, 20.684], [8.16, 3.62, 24.354], [5.979, 4.076, 16.165], [9.914, 9.198, 22.545], [8.203, 5.519, 20.615], [6.739, 5.484, 18.372], [6.411, 3.945, 22.54], [3.059, 6.233, 20.05], [7.391, 7.189, 15.57], [4.663, 6.426, 24.298], [2.91, 6.474, 22.345], [9.922, 6.477, 22.346], [4.138, 6.115, 15.548], [8.16, 5.06, 22.827], [1.311, 7.922, 16.142], [2.908, 3.947, 22.543], [8.161, -0.191, 22.832], [4.664, 8.868, 24.357], [8.16, 8.87, 24.357], [1.164, 8.873, 24.362], [5.659, 6.399, 16.791], [1.466, 2.342, 20.269], [2.73, 1.796, 18.151], [10.497, 2.324, 13.745], [6.904, 9.344, 15.736], [8.967, 6.568, 13.364], [3.084, -0.373, 15.798], [3.154, 9.792, 18.72], [9.126, 7.214, 11.6], [1.366, 7.049, 19.014], [2.145, 1.151, 16.45], [8.144, 2.863, 17.283], [8.433, 9.574, 17.158], [4.296, 1.887, 16.289], [9.045, -0.127, 13.248], [9.954, 6.117, 15.508], [0.176, 5.192, 13.653], [1.295, 9.543, 14.035], [9.57, 5.83, 18.359], [5.921, 2.416, 16.773], [8.287, 9.49, 19.0], [9.459, 4.01, 14.152], [6.49, -0.069, 18.752], [1.439, 4.68, 16.877], [5.562, 8.456, 16.862]]}, "run_times": ["melt and quench of 2 cells with the learned potential PET-MAD, 64 runs (168 atoms): 2,163 to 6,279 s each on 4 vCPUs (AMD EPYC, Intel Xeon).", "r²SCAN relaxation, 128 runs (168 atoms): 108 to 1,215 s each on 16 vCPUs (AMD EPYC, Intel Xeon).", "HSE06 single point, 4 runs (168 atoms): 489 to 774 s each on 16 vCPUs (AMD EPYC)."]}